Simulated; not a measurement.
{"series": "Core levels after adsorption of HexSH on amorphous SiO₂", "what_changes": "how the surface is ended", "about": "These values are gathered from the members' own records, and the series may have further members that aren't given here. A pair of members is compared in the methods that have both. The methods disagree on it if two put it in opposite orders, each by more than any stated margin, and it's otherwise too close to tell if one is within that margin. Signs are counted likewise. A percentage is null where the mean size is within the margin. Agreement between methods doesn't show that they're right.", "quantities": [{"quantity": "S 2p3/2 binding energy from the clean face's vacuum level, in eV", "methods_and_checks": ["Plane-wave PAW DFT in VASP 6.6.1, as the difference of total energies with and without a core hole, corrected on a surface for the hole's periodic images. Each functional takes the same structure, which r²SCAN+rVV10 in our DFT code relaxed, mostly from a learned potential's proposal. Each element's binding energies are tied to one measured line, so the functionals' agreement on their size shows little, and it's their changes between members that test them. The runs have a frozen core, and on our test molecules r²SCAN's 2p shifts of Al, Si, P and S were on average 6 to 7% larger than all-electron PySCF's, by up to 0.6 eV, and some metals' were off by as large a share or more. A small shift whose initial- and final-state parts nearly cancel can be off by a larger one. A member with unlike atoms of an element gives the sort that its note names. Unless the quantity names an element, that atom can be of another element from one member to the next, as the one that binds comes first. Outside metals each face has its own zero, its vacuum level, so a change of binding energy between faces includes that of their potentials, and spectra wouldn't show it as it stands. Members can differ in their site and coverage, and their own records have the known errors."], "members": [{"member": "amorphous SiO₂ with 4.1 OH per nm²", "note": "2p3/2 of S in HexSH (which has no bond to the surface), bonded to H and C; its sort is unchecked against measurements", "r²SCAN": 169.17, "HSE06": 169.2, "PBEsol": 169.16}, {"member": "dried amorphous SiO₂, with strained, exposed Si and 1.4 free OH per nm²", "note": "2p3/2 of S in HexSH, bonded to H and C, and to Si of the surface; its sort is unchecked against measurements", "r²SCAN": 170.76, "HSE06": 170.83, "PBEsol": 170.7}], "agreement": {"margin": 0.1, "all methods": {"on_each_member's_sign": {"agree": 2, "disagree": 0}, "on_each_pair's_order": {"agree": 1, "disagree": 0}}, "HSE06 against r²SCAN": {"on_each_member's_sign": {"agree": 2, "disagree": 0}, "on_each_pair's_order": {"agree": 1, "disagree": 0}, "mean_difference": 0.05, "mean_absolute_difference_as_percent_of_the_mean_size": 0.0, "mean_absolute_difference_in_changes_between_members_as_percent_of_their_mean_size": 2.5}, "PBEsol against r²SCAN": {"on_each_member's_sign": {"agree": 2, "disagree": 0}, "on_each_pair's_order": {"agree": 1, "disagree": 0}, "mean_difference": -0.035, "mean_absolute_difference_as_percent_of_the_mean_size": 0.0, "mean_absolute_difference_in_changes_between_members_as_percent_of_their_mean_size": 3.1}}}, {"quantity": "C 1s binding energy from the clean face's vacuum level, in eV", "methods_and_checks": ["Plane-wave PAW DFT in VASP 6.6.1, as the difference of total energies with and without a core hole, corrected on a surface for the hole's periodic images. Each functional takes the same structure, which r²SCAN+rVV10 in our DFT code relaxed, mostly from a learned potential's proposal. Each element's binding energies are tied to one measured line, so the functionals' agreement on their size shows little, and it's their changes between members that test them. The runs have a frozen core, and on our test molecules r²SCAN's 2p shifts of Al, Si, P and S were on average 6 to 7% larger than all-electron PySCF's, by up to 0.6 eV, and some metals' were off by as large a share or more. A small shift whose initial- and final-state parts nearly cancel can be off by a larger one. A member with unlike atoms of an element gives the sort that its note names. Unless the quantity names an element, that atom can be of another element from one member to the next, as the one that binds comes first. Outside metals each face has its own zero, its vacuum level, so a change of binding energy between faces includes that of their potentials, and spectra wouldn't show it as it stands. Members can differ in their site and coverage, and their own records have the known errors."], "members": [{"member": "amorphous SiO₂ with 4.1 OH per nm²", "note": "1s of C in HexSH (which has no bond to the surface), bonded to 2 H, C and S; its sort is unchecked against measurements", "r²SCAN": 291.08, "HSE06": 291.11, "PBEsol": 291.06}, {"member": "dried amorphous SiO₂, with strained, exposed Si and 1.4 free OH per nm²", "note": "1s of C in HexSH, bonded to 2 H, C and S; its sort is unchecked against measurements", "r²SCAN": 292.14, "HSE06": 292.21, "PBEsol": 292.11}], "agreement": {"margin": 0.1, "all methods": {"on_each_member's_sign": {"agree": 2, "disagree": 0}, "on_each_pair's_order": {"agree": 1, "disagree": 0}}, "HSE06 against r²SCAN": {"on_each_member's_sign": {"agree": 2, "disagree": 0}, "on_each_pair's_order": {"agree": 1, "disagree": 0}, "mean_difference": 0.05, "mean_absolute_difference_as_percent_of_the_mean_size": 0.0, "mean_absolute_difference_in_changes_between_members_as_percent_of_their_mean_size": 3.8}, "PBEsol against r²SCAN": {"on_each_member's_sign": {"agree": 2, "disagree": 0}, "on_each_pair's_order": {"agree": 1, "disagree": 0}, "mean_difference": -0.025, "mean_absolute_difference_as_percent_of_the_mean_size": 0.0, "mean_absolute_difference_in_changes_between_members_as_percent_of_their_mean_size": 0.9}}}]}